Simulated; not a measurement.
{"material": "amorphous Si₅₄N₃₆H₁₀ at 2.268 g/cm³", "family": "covalent amorphous films", "design": {"base": "Si", "second": "H", "second_percent": 10, "third": "N", "third_percent": 36, "fourth": null, "fourth_percent": 0, "packing": 85}, "nominal_atomic_percent": {"H": 10.0, "N": 36.0, "Si": 54.0}, "method": "One cell of this glass, which learned potentials quenched from the melt and DFT then relaxed. One cell's values scatter about the glass's. Springs hindered gas molecules from forming while it was hot, and where there is Si they also hinder any O from bonding to C or H. The density is an input. So fast a quench leaves far more dangling bonds than a real film has, and the composition may really crystallise or unmix. VASP then calculated the cells in r²SCAN+rVV10 at one k-point, without spin. A cell counts as relaxed if no force is over 0.15 eV/Å. A learned potential proposes how the ions follow a strain or a field, and directions in which it slides are pinned. That can leave one cell's modulus a fifth too high. The moduli are Voigt's averages, an upper bound. Neighbours are counted within 0.4 Å of the sum of their covalent radii but not across four-membered rings, and their means are over the atoms other than hydrogen. The mean bond length averages each kind of bond's median, and leaves out bonds to hydrogen. The formation energy is from the elements' crystals and molecules, whose runs had their own cutoff and k-meshes, with no correction. The electrons' responses are plain r²SCAN's. The spectrum is of independent electrons on a finer mesh, with the empty bands raised by HSE06's shift. The index is at 633 nm, from ε∞ in a finite field, with that spectrum's dispersion. A defect's absorption can pull a cell's index below √ε∞.", "check_against_measurements": {"summary": "Against measurements on deposited films, at their measured densities, this method's mean error, and its root-mean-square error in a change, were: Young's modulus 15% high and 31% (9 cases, and 4 with no value); index 31% high and 76% (10 cases, and 7 with no value); dielectric constant κ 4% low and 23% (13 cases, and 1 with no value). Over amorphous materials of all sorts, they were 1% high and 2% for 50 bond lengths, and 1% high and 13% for 53 coordination numbers. The index did no better than predicting no change. No formation energy or thermal conductivity was compared.", "properties": {"Young's modulus": {"bar": "missed, with an error in a change of 31%, against a bar of 22% and 143% for predicting no change", "least_change_taken_as_resolved": "37%"}, "dielectric constant κ": {"bar": "missed, with an error in a change of 23%, against a bar of 15% and 40% for predicting no change", "least_change_taken_as_resolved": "27%"}, "mean bond length": {"bar": "missed, with an error in a change of 2.7% among films, against a bar of 2% and 22% for predicting no change", "least_change_taken_as_resolved": "4%"}, "mean coordination number": {"bar": "missed, with an error in a change of 13% (15% among films), against a bar of 10% and 69% for predicting no change", "least_change_taken_as_resolved": "17%"}}, "failed": {"refractive index": "an error in a change of 76%, against a bar of 3.5% and 18% for predicting no change"}}, "atoms_in_the_cell": {"H": 11, "N": 39, "Si": 59}, "density_g_per_cm3": 2.268, "youngs_modulus_gpa": 123.719, "mean_coordination": 3.541, "mean_bond_length_angstrom": 1.955, "formation_energy_ev_per_atom": -0.545, "pressure_gpa": -4.433, "bulk_modulus_gpa": 70.392, "shear_modulus_gpa": 51.247, "failures": [], "structure_from_the_learned_potential": {"cubic_cell_side_angstrom": 11.748, "positions_angstrom": {"H": [[0.693, 7.051, 5.525], [10.672, 5.809, 5.839], [9.687, 9.138, 3.586], [5.561, 1.896, 8.855], [3.048, 6.096, 5.853], [6.26, 6.99, 5.115], [8.147, 11.658, 3.857], [2.697, 8.248, 8.936], [8.503, 3.364, 7.206], [7.153, 2.878, 10.989], [2.893, 2.489, 11.394]], "N": [[5.045, 8.711, 10.002], [6.303, 9.809, 1.476], [11.12, 7.339, 2.478], [11.047, 4.319, 2.497], [6.808, 2.125, 3.897], [3.6, 3.545, 8.495], [7.102, 4.542, 5.375], [7.724, 9.032, 10.969], [9.931, 3.277, 0.159], [1.979, 4.68, 3.602], [9.052, 10.692, 0.992], [5.406, 4.842, 10.864], [4.39, 6.242, 8.593], [6.658, 5.788, 2.814], [6.365, 4.329, 8.16], [5.958, 3.429, 1.533], [8.508, 6.054, 7.259], [7.895, 5.16, 0.348], [5.945, 7.191, 0.462], [8.795, 6.827, 4.458], [10.92, 8.825, 0.052], [10.347, 8.141, 6.757], [6.857, 0.747, 1.274], [2.758, 2.433, 5.054], [3.355, 6.78, 11.067], [0.741, 6.96, 10.279], [1.687, 8.329, 0.925], [3.113, 5.132, 6.193], [7.078, 6.677, 9.551], [9.199, 1.734, 2.418], [5.201, 2.488, 6.329], [9.889, 7.509, 9.433], [1.302, 5.646, 1.045], [4.746, 4.044, 4.027], [4.039, 5.407, 1.655], [7.746, 11.493, 9.407], [8.313, 7.846, 1.792], [10.46, 6.051, 0.162], [9.474, 4.835, 9.579]], "Si": [[0.519, 10.971, 2.534], [7.192, 6.065, 4.45], [10.167, 1.489, 5.57], [10.696, 0.708, 7.783], [8.567, 10.078, 9.784], [4.598, 5.977, 0.135], [10.882, 7.37, 10.835], [7.651, 4.555, 7.001], [3.119, 5.155, 7.954], [8.407, 1.375, 3.949], [0.914, 6.2, 8.646], [2.544, 2.36, 1.098], [5.2, 8.468, 1.701], [5.329, 4.683, 2.559], [2.448, 4.673, 1.903], [11.31, 3.531, 6.078], [2.611, 2.023, 8.354], [0.377, 7.865, 6.731], [2.869, 11.294, 8.939], [3.639, 1.57, 6.258], [1.776, 6.897, 11.671], [5.216, 3.036, 7.986], [1.061, 2.015, 4.892], [6.003, 3.239, 4.957], [0.102, 8.742, 1.558], [0.358, 3.99, 3.874], [3.465, 10.985, 6.581], [0.035, 11.679, 4.706], [9.5, 7.76, 3.11], [2.813, 10.68, 3.006], [3.208, 9.298, 5.004], [3.994, 0.779, 2.132], [8.574, 0.638, 1.141], [1.146, 10.127, 6.165], [11.033, 4.375, 8.621], [6.048, 1.878, 2.322], [0.329, 10.561, 8.404], [10.473, 2.792, 1.754], [3.154, 4.1, 4.773], [0.3, 2.226, 8.975], [11.396, 5.812, 1.601], [6.619, 3.98, 0.037], [11.564, 0.597, 10.829], [9.437, 4.808, 11.346], [8.722, 6.316, 8.977], [0.472, 1.248, 1.246], [10.241, 10.372, 11.373], [9.565, 6.755, 6.051], [10.096, 8.916, 8.349], [3.092, 9.357, 1.061], [7.914, 9.371, 0.941], [5.597, 11.321, 0.851], [6.499, 7.957, 10.568], [8.805, 0.98, 9.12], [3.828, 7.558, 9.558], [9.541, 1.761, 11.143], [4.303, 10.224, 10.75], [7.359, 6.463, 1.373], [5.812, 5.498, 9.268]]}}, "structure_relaxed_by_dft": {"cubic_cell_side_angstrom": 11.748, "positions_angstrom": {"H": [[0.68, 6.969, 5.52], [10.652, 5.783, 5.817], [9.67, 9.173, 3.612], [5.574, 1.848, 8.857], [2.985, 6.054, 5.856], [6.234, 7.012, 5.122], [8.15, 11.642, 3.865], [2.678, 8.24, 8.911], [8.511, 3.336, 7.184], [7.179, 2.89, 10.967], [2.848, 2.516, 11.352]], "N": [[5.029, 8.694, 9.997], [6.286, 9.853, 1.455], [11.113, 7.37, 2.486], [11.046, 4.343, 2.523], [6.822, 2.127, 3.897], [3.603, 3.508, 8.507], [7.086, 4.557, 5.388], [7.707, 9.031, 10.98], [9.939, 3.306, 0.181], [1.978, 4.64, 3.593], [9.058, 10.708, 0.964], [5.409, 4.855, 10.868], [4.381, 6.214, 8.594], [6.671, 5.767, 2.822], [6.365, 4.305, 8.171], [5.975, 3.437, 1.53], [8.512, 6.035, 7.273], [7.898, 5.182, 0.355], [5.937, 7.187, 0.482], [8.777, 6.838, 4.464], [10.933, 8.836, 0.056], [10.358, 8.112, 6.769], [6.863, 0.755, 1.264], [2.765, 2.401, 5.02], [3.354, 6.77, 11.057], [0.75, 6.98, 10.281], [1.705, 8.336, 0.931], [3.085, 5.09, 6.197], [7.068, 6.687, 9.549], [9.208, 1.744, 2.429], [5.199, 2.485, 6.327], [9.887, 7.52, 9.434], [1.298, 5.664, 1.055], [4.749, 4.029, 4.025], [4.035, 5.391, 1.655], [7.785, 11.531, 9.539], [8.303, 7.869, 1.801], [10.473, 6.069, 0.168], [9.48, 4.844, 9.596]], "Si": [[0.55, 11.0, 2.538], [7.169, 6.082, 4.456], [10.181, 1.46, 5.564], [10.683, 0.747, 7.775], [8.545, 10.048, 9.777], [4.603, 5.999, 0.148], [10.887, 7.384, 10.832], [7.654, 4.538, 7.007], [3.121, 5.118, 7.964], [8.411, 1.362, 3.952], [0.919, 6.21, 8.661], [2.521, 2.386, 1.064], [5.174, 8.521, 1.902], [5.333, 4.681, 2.562], [2.438, 4.67, 1.894], [11.344, 3.492, 6.1], [2.604, 2.003, 8.322], [0.386, 7.815, 6.714], [2.89, 11.287, 8.903], [3.659, 1.532, 6.214], [1.787, 6.91, 11.676], [5.227, 3.005, 7.997], [1.061, 1.995, 4.913], [6.008, 3.238, 4.959], [0.125, 8.761, 1.558], [0.336, 4.011, 3.921], [3.48, 10.923, 6.503], [0.072, 11.629, 4.727], [9.486, 7.791, 3.122], [2.862, 10.702, 2.925], [3.258, 9.252, 4.845], [3.997, 0.823, 2.072], [8.581, 0.653, 1.133], [1.172, 10.064, 6.172], [11.037, 4.378, 8.663], [6.051, 1.887, 2.315], [0.301, 10.578, 8.366], [10.479, 2.814, 1.777], [3.161, 4.078, 4.764], [0.298, 2.2, 9.023], [11.395, 5.837, 1.62], [6.629, 3.989, 0.032], [11.53, 0.598, 10.841], [9.441, 4.833, 11.367], [8.709, 6.325, 8.989], [0.454, 1.277, 1.258], [10.236, 10.36, 11.35], [9.562, 6.736, 6.052], [10.072, 8.922, 8.334], [3.136, 9.369, 0.98], [7.887, 9.398, 0.951], [5.609, 11.332, 0.791], [6.475, 7.954, 10.608], [8.807, 1.009, 9.142], [3.811, 7.543, 9.542], [9.52, 1.815, 11.148], [4.272, 10.221, 10.703], [7.343, 6.485, 1.383], [5.816, 5.494, 9.268]]}}, "run_times": ["melt and quenches on learned NEPs in LAMMPS, and an anneal on PET-MAD-S 1.6, 6 runs (105 to 109 atoms): 4,691 to 6,679 s each on 4 vCPUs (AMD EPYC).", "r²SCAN+rVV10 relaxation in VASP, 6 runs (105 to 109 atoms): 409 to 1,550 s each on 16 vCPUs (AMD EPYC, Intel Xeon).", "r²SCAN response to a field in VASP, 4 runs (108 to 109 atoms): 1,002 to 2,530 s each on 16 vCPUs (AMD EPYC, Intel Xeon).", "r²SCAN response to a field in VASP (again, by damped steps, as the Born charges had missed their sum rule), 3 runs (108 to 109 atoms): 2,239 to 5,019 s each on 16 vCPUs (AMD EPYC, Intel Xeon).", "r²SCAN+rVV10 force constants in VASP, 4 runs (108 to 109 atoms): 698 to 1,229 s each on 16 vCPUs (AMD EPYC, Intel Xeon).", "r²SCAN+rVV10 elastic constants in VASP, 6 runs (105 to 109 atoms): 845 to 1,947 s each on 16 vCPUs (AMD EPYC, Intel Xeon).", "HSE06 levels in VASP, 4 runs (108 to 109 atoms): 115 to 173 s each on 16 vCPUs (AMD EPYC, Intel Xeon).", "r²SCAN optical spectrum in VASP, 4 runs (108 to 109 atoms): 595 to 924 s each on 16 vCPUs (AMD EPYC, Intel Xeon)."]}